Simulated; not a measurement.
{"material": "amorphous Co₆₈Ga₂₀Zr₁₂", "nominal_atomic_percent": {"Co": 68.0, "Ga": 20.0, "Zr": 12.0}, "how_its_cells_were_made": "The learned potential PET-OMat-S 1.0 cooled 4 melts of about 100 atoms (starting temperature 1500 to 1700 K) at 12 to 13 K/ps, with its pressure corrected to DFT's, to 45% of their starting temperature, and then to 300 K in a few ps. VASP, in r²SCAN at one k-point, with collinear spin from a ferromagnetic start, then relaxed each glass's atoms and volume at 0 K. So fast a quench leaves more disorder than a real glass has, and the composition may really crystallise or unmix.", "cell": "Number 3 of 4. One cell's values scatter about the glass's.", "atoms_in_the_cell": {"Co": 68, "Ga": 20, "Zr": 12}, "structure": {"method": "A learned potential's quench, relaxed in r²SCAN by VASP.", "cubic_cell_side_angstrom": 10.897, "positions_angstrom": {"Co": [[10.09, 5.59, 7.44], [6.19, 3.0, 0.02], [5.33, 7.14, 0.46], [9.25, 1.54, 6.15], [4.61, 7.25, 8.83], [1.37, 7.02, 3.48], [5.18, 5.73, 3.15], [7.95, 3.87, 7.05], [1.11, 1.71, 10.67], [6.11, 6.83, 5.05], [9.22, 0.15, 10.44], [2.94, 6.22, 10.41], [1.77, 8.47, 5.93], [0.15, 9.51, 2.28], [10.25, 3.27, 7.42], [4.29, 5.31, 5.38], [2.57, 5.05, 3.6], [4.07, 3.24, 3.76], [1.67, 2.8, 3.86], [2.39, 2.77, 1.66], [5.42, 9.44, 9.11], [3.3, 9.23, 7.85], [1.73, 10.79, 6.97], [6.26, 3.19, 2.53], [2.47, 0.16, 9.31], [2.67, 3.75, 5.82], [0.09, 3.18, 1.38], [6.84, 7.35, 9.49], [7.97, 1.65, 4.1], [10.63, 3.61, 9.68], [8.59, 3.39, 2.56], [6.14, 5.53, 7.38], [2.87, 0.34, 0.9], [0.04, 8.75, 4.41], [3.35, 10.05, 5.33], [1.9, 3.98, 10.45], [7.67, 10.58, 5.59], [6.94, 10.01, 3.28], [10.84, 4.7, 3.25], [8.54, 2.14, 8.64], [3.03, 1.49, 5.53], [5.6, 5.27, 9.93], [3.12, 0.87, 3.24], [10.39, 6.34, 4.88], [10.37, 10.35, 6.14], [1.29, 7.83, 1.03], [1.0, 0.87, 2.26], [1.4, 5.37, 1.49], [9.77, 0.95, 1.63], [0.44, 9.23, 8.64], [8.26, 7.11, 0.52], [1.23, 4.86, 8.06], [0.64, 1.84, 5.91], [6.87, 0.95, 9.62], [4.17, 7.46, 6.56], [8.23, 5.73, 3.39], [2.02, 6.12, 5.88], [4.59, 1.83, 1.64], [0.53, 4.31, 5.6], [4.99, 0.22, 10.67], [3.61, 7.39, 4.33], [4.8, 2.95, 6.45], [3.42, 7.04, 1.97], [9.49, 10.71, 3.89], [9.24, 3.95, 5.04], [1.2, 0.0, 4.5], [9.48, 4.99, 1.03], [9.85, 8.66, 10.78]], "Ga": [[6.96, 5.14, 1.25], [8.21, 6.0, 6.02], [6.04, 3.17, 8.54], [0.72, 10.23, 0.02], [10.09, 7.04, 2.27], [5.54, 9.21, 5.13], [10.32, 2.13, 3.76], [3.83, 2.31, 10.15], [6.97, 1.65, 6.69], [6.59, 8.01, 7.21], [8.72, 9.45, 1.85], [6.42, 7.72, 2.58], [10.66, 0.82, 8.46], [10.4, 7.97, 6.72], [2.04, 7.21, 8.18], [4.87, 10.04, 2.06], [8.84, 2.64, 0.12], [2.5, 9.27, 3.0], [7.15, 9.42, 10.72], [9.07, 7.52, 8.76]], "Zr": [[8.36, 8.36, 4.62], [3.28, 8.82, 10.62], [4.66, 0.49, 7.61], [7.13, 0.92, 1.55], [8.29, 10.17, 8.03], [4.13, 4.56, 1.12], [3.78, 4.88, 8.13], [0.16, 6.26, 10.2], [5.45, 1.03, 4.38], [8.18, 4.93, 9.39], [2.0, 2.43, 8.03], [6.57, 4.08, 4.82]]}}, "density": {"method": "The volume that VASP's r²SCAN gave after the learned potential's quench.", "known_error": "Against 31 measured amorphous metals it was 3% high on average, and its root-mean-square error in a change was 9%.", "g_per_cm3": 8.34}}